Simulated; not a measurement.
{"property": "adsorption energy", "adsorbate": "TaCl5", "adsorbate_name": "tantalum pentachloride", "adsorbate_formula": "Cl5Ta", "surface": "bare NiAl(110)", "series": ["Adsorption of compounds of Ta on bare NiAl(110), changing the ligands", "Adsorption of the compounds MCl5 on bare NiAl(110), changing the central atom M", "Adsorption of TaCl5 on bare silicides and aluminides, changing the compound"], "definition": "The energy of the slab with one adsorbate, less those of the relaxed clean slab and the free adsorbate, so that a negative one means binding. It has no zero-point, thermal or spin–orbit term.", "method": "Plane-wave PAW DFT, with a dipole correction and Gaussian smearing of 0.2 eV, extrapolated to none. r²SCAN+rVV10 relaxed the slabs at a cutoff of 570 eV with a shifted 2×2 mesh, and their energies are single points with a Γ-centred 3×3 mesh. rev-vdW-DF2 and vdW-DF2 each relaxed the lowest structure and its references again, with no search of its own (so a looser form may be lower in it) and with the slab scaled to its own lattice, at 510 eV (570 for vdW-DF2). The free adsorbate is in a box, at Γ with 0.01 eV of smearing. The DFT code's cutoffs are the middle of a smooth edge, and its single points have its search for lower electronic states. The slab's runs have no spin.", "slab": "The slab was cut from the bulk crystal, with 4 atomic layers. The lowest 2 are held at the bulk's places. Its cell has 32 Ni and 32 Al, and one adsorbate on one side, which is 1.08 per nm².", "search": "The learned potential PET-MAD with D3 and another learned potential proposed poses from 208 starts and 48 further moves. DFT took a few steps in 8 trials, and went on to relax 3. The search was for the whole molecule, and didn't look for its reactions, whose products may lie much lower. Starts were put in contact, so a barrier may lie between the gas and a structure here.", "known_errors": "Against 16 measured energies of NH₃ and small organic molecules on Cu, Ag, Au and Pt, r²SCAN+rVV10 failed our check. It missed them by 0.22 eV on average (31% of their mean), always binding too strongly, and changes between like cases by 0.22 eV (42%). The other methods' errors in the energies were 11% in rev-vdW-DF2, 34% in vdW-DF2 and 55% in RPBE (4 cases). None of those adsorbates had Cl or Ta. Against the RPA on its own structures, on Cu, Ru, Mo and TiN, r²SCAN+rVV10 bound molecules more strongly by 0.42 eV on average (44%, in 38 cases), and atoms and radicals by 0.45 eV (12%, in 17). rev-vdW-DF2 did so by 21% and 13%. In 70 random cases, two searches that were at least as thorough as this one differed by over 0.05 eV in five (by up to 1.2 eV, or about 50%), and in a sixth only one of them found a minimum with the molecule whole. So a lower structure is missed in a few per cent or more. In 25 cases, 1.3 to 2 times the area moved the energy by 0.02 eV on average (1%), and 0.19 at most. On ten metallic faces two more held layers moved CO's and O's energies by 0.06 eV on average (2%), and by 0.13 at most.", "adsorption_energy_eV": {"r²SCAN+rVV10": -1.76, "rev-vdW-DF2": -1.6, "vdW-DF2": -0.63}, "agreement": "The 3 functionals agree on the sign. They span 1.13 eV, or 64% of r²SCAN+rVV10's value.", "log10_of_the_desorption_rate_per_s": {"about": "Only an estimate, which takes the binding energy for the barrier. Its prefactor of 1e16 per second is assumed, and could be off by two or three powers of ten. Each 0.1 eV of error in the energy is about another, and r²SCAN+rVV10 mostly binds too strongly, so the true rate is probably higher, and may lie outside the range. A reaction may come first.", "150 °C": {"r²SCAN+rVV10": -5, "range_over_the_functionals": [-5, 8]}, "300 °C": {"r²SCAN+rVV10": 1, "range_over_the_functionals": [1, 10]}}, "in_r²SCAN+rVV10": {"geometry": {"about": "A bond here is a distance within 0.4 Å of the sum of two covalent radii, or 0.3 Å with H.", "binding": "Its Ta is bonded to 1 Ni of the surface; 4 of its Cl are each bonded to 1 Al of the surface.", "bonds_to_the_surface": {"adsorbate Ta (which had bonds to 5 Cl) to surface Ni": {"ang": [2.41], "bond_index_ICOBI": [0.6]}, "adsorbate Cl (which had bonds to 1 Ta) to surface Al": {"ang": [2.41, 2.41, 2.42, 2.42], "bond_index_ICOBI": [0.42, 0.42, 0.41, 0.41]}}, "height_of_its_lowest_Ta_over_the_outermost_Al_and_Ni_ang": 2.37, "its_most_changed_bonds_free_and_adsorbed_ang": {"Ta–Cl": [[2.267, 2.444], [2.267, 2.443], [2.319, 2.442], [2.319, 2.44]]}, "largest_move_in_the_slab_but_for_H_ang": {"Al": 0.12}, "shortest_distance_to_its_periodic_images_ang": 5.12}, "parts_of_the_energy_eV": {"straining_the_slab": 0.23, "straining_the_adsorbate": 2.37, "between_its_periodic_images_without_the_slab": -0.01, "joining_the_two_in_those_shapes": -4.35}, "rVV10's_term_within_the_whole_eV": -0.68, "bader_charges_e": {"net_on_the_adsorbate's_atoms": -1.19, "at_its_closest_bonds_before_and_after": {"adsorbate Ta (which had bonds to 5 Cl)": [2.56, 2.2], "surface Ni": [-1.81, -2.22], "adsorbate Cl (which had bonds to 1 Ta)": [-0.5, -0.71], "surface Al": [1.51, 1.81]}}, "dipole_of_the_free_adsorbate_debye": 0.01, "work_function_clean_and_covered_eV": [4.87, 5.46], "d_band_centre_of_the_clean_site_from_the_fermi_level_eV": {"Ni": -1.65}, "vibrations": {"about": "Harmonic and unscaled. The slab is fixed but for atoms bonded to the adsorbate (unless 6.5 or more times as heavy as their partner), so some modes are partly the slab's. The zero-point change is with all of it fixed. The adsorbed list has only modes with over 12% of their kinetic energy on the adsorbate, so it may lack the Ni–Ta and Al–Cl stretching against the surface, in which mostly the slab's lighter atom moves. Modes against the surface are rough, and those under 100 cm⁻¹ aren't listed.", "free_per_cm": [406, 405, 405, 365, 332, 188, 187, 167, 141, 141], "adsorbed_per_cm": [336, 307, 303, 300, 291, 289, 269, 268, 258, 230, 228, 222, 219, 189, 187, 168, 151, 143, 136, 130, 108], "change_of_zero_point_energy_on_adsorption_eV": 0.0}, "other_relaxed_structures": [{"binding": "Its Ta is bonded to 2 Al and 2 Ni of the surface; 1 of its Cl is bonded to 1 Ni of the surface; 3 of its Cl are each bonded to 1 Al of the surface.", "closest_bonds": ["adsorbate Ta (which had bonds to 5 Cl) to surface Ni, 2.47 Å", "adsorbate Cl (which had bonds to 1 Ta) to surface Ni, 2.34 Å"], "energy_from_the_same_zero_eV": -1.44}], "structure": {"about": "In Å, from the slab's nearest atom, with z along the outward normal.", "cell_ang": [[11.43, 0.0, 0.0], [-5.715, 8.082, 0.0], [0.0, 0.0, 27.0]], "adsorbate": ["Ta 1.44 2.03 2.16", "Cl -0.23 0.26 2.39", "Cl 1.43 2.03 4.54", "Cl 3.10 3.80 2.39", "Cl -0.27 3.77 2.38", "Cl 3.14 0.29 2.38"], "nearest_atoms_of_the_slab": ["Al 0.00 0.00 0.00", "Al 2.87 4.06 0.00", "Ni 1.44 2.03 -0.25", "Al 0.00 4.06 -0.01", "Al 2.87 0.00 -0.01", "Ni -1.47 2.03 -0.37", "Ni 4.34 2.03 -0.37", "Al -2.89 4.06 -0.15", "Al 5.76 0.00 -0.15", "Al -2.88 0.00 -0.15", "Al 5.75 4.06 -0.15", "Ni 4.29 6.07 -0.36", "Ni -1.42 6.07 -0.36"]}}, "as_the_other_functionals_relaxed_it": {"rev-vdW-DF2": {"lattice_longer_by_percent": 0.8, "bond_from_its_Ta_to_Ni_ang": 2.44}, "vdW-DF2": {"lattice_longer_by_percent": 2.8, "bond_from_its_Ta_to_Ni_ang": 2.53}}, "orbital_levels_from_the_vacuum_eV": {"about": "An empty level within 1.2 eV of the vacuum is left out.", "r²SCAN+rVV10": {"free_adsorbate": {"highest_filled": -8.12, "lowest_empty": -4.33}}}, "runs_below": "They are those on the slab with its adsorbate, and any that ran out of memory. The references' had like inputs, and are left out with their warnings. The first steps were stopped after six on purpose, which the DFT code can call a failure.", "run_times": ["relaxations with a learned potential, and not DFT (70 atoms): 15 s on one shared H100.", "search for poses with the learned potential PET-MAD-S 1.6.0 and D3 (70 atoms): 672 s on 16 vCPUs (AMD EPYC).", "r²SCAN+rVV10 first steps from several poses in the DFT code, 2 runs (70 atoms): 347 to 452 s each on 8 vCPUs (AMD EPYC, Intel Xeon).", "r²SCAN+rVV10 relaxation, 2 runs (70 atoms): 42 to 177 s each on 8 vCPUs (AMD EPYC).", "r²SCAN+rVV10 forces at displaced structures, for vibrations, in the DFT code (70 atoms): 10,031 s on 8 vCPUs (Intel Xeon).", "r²SCAN+rVV10 single point, 2 runs (70 atoms): 340 to 454 s each on 8 vCPUs (AMD EPYC).", "rev-vdW-DF2 relaxation (70 atoms): 188 s on 8 vCPUs (Intel Xeon).", "rev-vdW-DF2 single point (70 atoms): 52 s on 8 vCPUs (AMD EPYC).", "vdW-DF2 relaxation (70 atoms): 92 s on 8 vCPUs (AMD EPYC).", "vdW-DF2 single point (70 atoms): 71 s on 8 vCPUs (AMD EPYC)."]}